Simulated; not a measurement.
{"formula": "Ba8In3", "space_group": "P-1", "property": "electric field gradients and quadrupole couplings", "method": {"name": "r²SCAN", "program": "dft", "known_error": "In our tests on 74 crystals, none a known magnet or with a U, 83 quadrupole couplings lay typically 10% from the measured ones, but small ones can be far off, and in four salts with nearly degenerate d orbitals Fe's Mössbauer splittings were mostly 1.6 to 3 times too large."}, "notes": ["The gradients are for atoms at rest. Vzz is the tensor's principal value of largest size. A coupling is the size of eQVzz/h, for the isotope's tabulated quadrupole moment Q (Stone, IAEA, INDC(NDS)-0833, 2021). A site's number counts its element's sites in the structure's order.", "Spin–orbit coupling is left out, which can move the gradients at and beside In. In our tests it moved some heavy elements' by next to nothing, and Bi's in Bi₂Se₃ by over half.", "The gradients are those of the magnetic state, whose order, uneven filling of the orbitals or slight distortion can give a site a gradient or an asymmetry that the structure's symmetry forbids. Where it makes a site's atoms differ, the largest is given. An NQR line leaves out the hyperfine field of that order, which would split it."], "caution": "Some of these results are doubtful; see the notes after them.", "values": {"sites": {"Ba1": {"Vzz_1e21_V_per_m2": -3.97, "asymmetry": 0.96, "isotope": "137Ba", "quadrupole_coupling_size_MHz": 22.6, "highest_NQR_line_MHz": 12.9}, "Ba2": {"Vzz_1e21_V_per_m2": -5.06, "asymmetry": 0.56, "isotope": "137Ba", "quadrupole_coupling_size_MHz": 28.8, "highest_NQR_line_MHz": 15.2}, "Ba3": {"Vzz_1e21_V_per_m2": 4.03, "asymmetry": 0.77, "isotope": "137Ba", "quadrupole_coupling_size_MHz": 23.0, "highest_NQR_line_MHz": 12.6}, "Ba4": {"Vzz_1e21_V_per_m2": -4.27, "asymmetry": 0.71, "isotope": "137Ba", "quadrupole_coupling_size_MHz": 24.3, "highest_NQR_line_MHz": 13.2}, "Ba5": {"Vzz_1e21_V_per_m2": -3.86, "asymmetry": 0.98, "isotope": "137Ba", "quadrupole_coupling_size_MHz": 22.0, "highest_NQR_line_MHz": 12.6}, "Ba6": {"Vzz_1e21_V_per_m2": 4.16, "asymmetry": 0.2, "isotope": "137Ba", "quadrupole_coupling_size_MHz": 23.7, "highest_NQR_line_MHz": 11.9}, "Ba7": {"Vzz_1e21_V_per_m2": -3.93, "asymmetry": 0.35, "isotope": "137Ba", "quadrupole_coupling_size_MHz": 22.4, "highest_NQR_line_MHz": 11.4}, "Ba8": {"Vzz_1e21_V_per_m2": 4.19, "asymmetry": 0.47, "isotope": "137Ba", "quadrupole_coupling_size_MHz": 23.9, "highest_NQR_line_MHz": 12.4}, "In1": {"Vzz_1e21_V_per_m2": 0.72, "asymmetry": 0.21, "Vzz_axis": "at 34° to its shortest bond (to Ba)", "isotope": "115In", "quadrupole_coupling_size_MHz": 13.5, "highest_NQR_line_MHz": 2.24}, "In2": {"Vzz_1e21_V_per_m2": 7.38, "asymmetry": 0.14, "Vzz_axis": "at 68° to its shortest bond (to Ba)", "isotope": "115In", "quadrupole_coupling_size_MHz": 138, "highest_NQR_line_MHz": 22.9}, "In3": {"Vzz_1e21_V_per_m2": -6.06, "asymmetry": 0.24, "Vzz_axis": "at 89° to its shortest bond (to Ba)", "isotope": "115In", "quadrupole_coupling_size_MHz": 113, "highest_NQR_line_MHz": 18.8}, "In4": {"Vzz_1e21_V_per_m2": 2.5, "asymmetry": 0.21, "Vzz_axis": "at 47° to its shortest bond (to Ba)", "isotope": "115In", "quadrupole_coupling_size_MHz": 46.6, "highest_NQR_line_MHz": 7.74}}}, "structure": {"cell": {"a": 10.76, "b": 10.76, "c": 10.846, "alpha": 70.13, "beta": 79.34, "gamma": 60.11}, "sites": [["Ba", "2i", 0.0207, 0.0978, 0.6474], ["Ba", "2i", 0.0495, 0.6212, 0.1121], ["Ba", "2i", 0.1252, 0.645, 0.6994], ["Ba", "2i", 0.2937, 0.0047, 0.1111], ["Ba", "2i", 0.3315, 0.2095, 0.7019], ["Ba", "2i", 0.3328, 0.2038, 0.3495], ["Ba", "2i", 0.3469, 0.7309, 0.8956], ["Ba", "2i", 0.403, 0.5634, 0.3336], ["In", "1a", 0, 0, 0], ["In", "1g", 0, 0.5, 0.5], ["In", "2i", 0.3403, 0.8338, 0.5027], ["In", "2i", 0.3387, 0.3386, 0.97]], "relaxed_in": "r²SCAN", "starting_structure": "a guess, made by putting other elements into another crystal's structure, and relaxing or resizing it with learned potentials"}, "ground_state": {"method": "r²SCAN", "program": "dft", "energy_above_hull_meV_per_atom": 7, "magnetic_order": "ferromagnetic", "kind_of_order_is_decided_in_this_method": false}, "notes_on_the_results": {"notes": ["By Löwdin's projections, In2's p orbital along the axis of Vzz holds 0.80 electrons, and the two across it 0.85 each on average; In3's p orbital along the axis of Vzz holds 0.87 electrons, and the two across it 0.81 each on average; In4's p orbital along the axis of Vzz holds 0.83 electrons, and the two across it 0.84 each on average. These counts move charge from anions to cations, so they compare only between sites with like neighbours, and to about 0.03 electron. In our tests an imbalance of under 0.2 electron followed the gradient poorly.", "At Ba1, Ba2, Ba3, Ba4, Ba5, Ba6, Ba7 and Ba8, a coarser mesh of k-points may change the gradient by up to a quarter, or by 0.04 × 10²¹ V/m² where it is small.", "Where the asymmetry is near 1, Vzz's sign and axis say little.", "The remaining notes are on the crystal's structure and ground state.", "The magnetic order is undecided, since the lowest states are too close to rank with confidence. DFT often gives a metal weak moments that the real one lacks, so this one's may not be real."]}, "run_times": {"this_property": ["r²SCAN single point with electric field gradients, 2 runs (22 atoms, spin-polarised): 5.7 min (100 k-points) and 8.7 min (210 k-points) on 16 vCPUs (AMD EPYC).", "r²SCAN single point (22 atoms, 100 k-points, spin-polarised): 5.8 min on 16 vCPUs (AMD EPYC).", "Together these used 5.4 vCPU-hours."]}}